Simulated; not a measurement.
{"title": "A matched pair for the selective deposition of Mo: Mo(CO)₆, with no inhibitor, on oxidised Co and on SiO₂", "precursor": "Mo(CO)₆ [hexacarbonylmolybdenum]", "co-reactant": "H₂ [hydrogen]", "series": ["Selective deposition: Mo(CO)₆ [hexacarbonylmolybdenum], with no inhibitor, on two surfaces. The first is each member in turn, and the second is amorphous SiO₂ with 4.1 OH per nm²", "Selective deposition: each precursor, with no inhibitor, on two surfaces. The first is wurtzite CoO(0001) with 5.7 bridging OH per nm² (a model of cobalt's native oxide), and the second is amorphous SiO₂ with 4.1 OH per nm²"], "method": "Plane-wave PAW DFT, on periodic slabs. Learned potentials quenched any glass and proposed the poses and paths, and r²SCAN+rVV10 refined the lowest, so it gives the structures, bond lengths and charges. The other functionals' energies are single points on those structures, with hybrids only where the slab has a gap. A lower pose or path may exist, and only a few sorts of first reaction were searched.", "known_errors": "Such calculations failed our test of whether they predict a measured selectivity. A kinetic rule, which we fixed beforehand, turned their energies into a call of growth on one surface, on the other, or with no selectivity. It was right for 22 of 50 published cases (44%), where always saying “no selectivity” is right for 25. Of the 25 selective cases it got 6 and had 3 backwards, and it called 9 of the other 25 selective. Where all the functionals agreed it was right for 19 of 38. On 24 further cases it got 11, as does that same guess. This tests the slabs, the energies and that rule together, and says nothing of any one energy's accuracy. The simpler comparisons of rates that are given here weren't tested themselves, and neither they nor the methods' agreement should be read as a forecast of whether or where a film grows. Each surface is one small, ideal patch, which is taken to stay as it is. A rate is that of the most reactive site that was found, however scarce, so a face with few such sites can seem as reactive as one with many. Steps, grain boundaries, dirt, later reactions, the precursor's decomposition in the gas and the growth of nuclei are left out, so a ratio of first steps' rates isn't a film's selectivity. This method's transition states missed our check against measurements: r²SCAN+rVV10 put 18 of 19, mostly of small molecules on silicon and metals, lower against the gas than experiments do, and was off by 0.38 eV on average (76% of their mean size, or 3.7 decades in a rate at 250 °C), and rev-vdW-DF2 by 0.30 eV (59%). A second check judged r²SCAN+rVV10's mean errors by pass marks that we fixed beforehand. Its measurements are mostly of small molecules, and its desorptions mostly of weakly bound ones, near 200 K. The 55 free-energy barriers to desorption from metals were 22% off, mostly too high, which passes, but is no better than guessing one value for all (rev-vdW-DF2 was 30% off, mostly too low, and misses). Without Au and Ag r²SCAN+rVV10's error is 32%, which would miss. The 31 on bare oxides and graphite were 18% off, which passes (rev-vdW-DF2 was 29% off, and misses). The 20 prefactors of desorption were 1.5 decades off, mostly too high, which only just passes, but is no better than guessing one value for all. The 16 free-energy barriers to a first reaction on metals were 26% off, mostly too low, which misses (rev-vdW-DF2 was 26% off, mostly too low, and misses). The 14 free-energy barriers to a layer's decomposition on metals were 51% off, mostly too high, which misses, and is no better than guessing one value for all (rev-vdW-DF2 was 50% off, and misses). The worst was four times too high, in a perfect layer that left its fragments no free site, and 3 more layers gave no value. The 10 chances that a precursor reacts at a collision were 4.2 decades off, too high in 8, which misses, and is no better than guessing one value for all (rev-vdW-DF2 was 4.0 decades off, too high in 8, and misses). About half of those references are our estimates from the dose that saturates a face, whereas the calculation is for its best site. The 12 chances that H₂ or CH₄ reacts at a collision with a metal were 1.6 decades off, too high in 12, which passes (rev-vdW-DF2 was 1.0 decades off, too high in 10, and passes). The 43 full layers' densities were 27% off, which misses. On metals the outcome was right for 42 of 43 molecules that react on heating, and 18 of 27 that leave whole, which misses. Another 5 of its slowest cases hadn't ended. No rate was checked for a precursor of Mo, Ru or Hf, on a native oxide, or for any precursor on a layer. On the cobalt oxide, rev-vdW-DF2 and optB88-vdW nearly close the slab's gap (to 0.1 and 0.2 eV, against 0.9 in r²SCAN+rVV10 and 2.6 in HSE06-D3(BJ)), so their values there deserve less trust. For two layers' loss by heat they put the products 0.4 to 1.1 eV (18 to 36%) below r²SCAN+rVV10's, where HSE06-D3(BJ) put them 0.3 eV above. The SiO₂ slab isn't in its lowest form. The values here count from the slab as it was prepared, unless they say otherwise.", "definitions": "Energies are electronic ones, in eV, with no zero-point term. A binding energy, a top and a reaction energy count from the surface and the molecule apart, and are negative where they lie lower. A reaction's top is its highest saddle, or what stands in for one, and its products may lie higher still. Its barrier is that top above the whole molecule's bound state, as it's given. No barrier was searched between that state and the gas or a path's start, so the desorption barrier is taken as the binding's size. A reaction's values are those of the site where its path was followed, and its product may lie lower at another. A table of the fastest reaction's rates takes each method's own fastest at each temperature. A star marks what is bound to the surface, and ·H a molecule or ligand that has taken up a hydrogen.", "rates": {"about": "Rates are by transition-state theory, from each named method's energies on r²SCAN+rVV10's structures, with a value for each temperature. The spread is the range of the methods' logarithms. rev-vdW-DF2 and optB88-vdW are close kin, so their agreement shows little. Gases are ideal, with their translation, rigid rotation, symmetry number and spin. Calculated vibrations are r²SCAN+rVV10's harmonic ones, of the whole molecule and of the surface's light atoms that it engages. A small imaginary one counts as real, and any under 50 cm⁻¹ is raised to that. Estimated vibrations come from a rule of ours, which turns a gas's rigid motions into soft vibrations and is fitted to calculated ones, so their prefactors are only typical ones. On 919 calculated states, most of them outside that fit, it misses the free energy's thermal part by 12% on average (about 13-fold in a rate at 280 °C), and by far more with bulky ligands, so it's shifted to match a like calculated state where there is one. Every site is taken to cover 0.2 nm², to match the calculated one, to ignore its neighbours and to trap each molecule that strikes it while it's empty. Desorption follows from that by detailed balance. “At once” marks a constant over kT/h, about 10¹³ s⁻¹, where this theory fails and no spread is given. A reaction's rate is how fast an unreacted site is converted for good, if that were its only reaction. A product can fall back until its by-product leaves, or until a further step uses it up, which is assumed to take a second. Only the time that a site spends unreacted is counted, so a rate can exceed that step's. The rate includes the wait for a molecule, so it can't exceed the collisions, and methods that all reach that limit may still differ on the barrier. Tunnelling, other conformers and a weakly bound molecule's free gliding are left out, so the spread isn't the whole error. These are single steps on an ideal face, and not rates of growth.", "celsius": [150, 250, 350], "pressures_Pa": {"precursor": 10, "co-reactant": 100}}, "surfaces": {"oxidised Co": {"is": "wurtzite CoO(0001) with 5.7 bridging OH per nm² (a model of cobalt's native oxide)", "note": "A real native oxide is disordered, has the metal beneath it, and is closer to Co(OH)₂ and rock-salt CoO, whose Co has six bonds. Wurtzite stands in for those because a rock-salt slab had several orbital states within about 0.1 eV, between which repeated runs differed. No Hubbard U is applied to Co.", "slab's_band_edges_from_the_vacuum_eV": {"r²SCAN+rVV10": {"highest_filled": -4.19, "lowest_empty": -3.25}, "HSE06-D3(BJ)": {"highest_filled": -5.26, "lowest_empty": -2.65}}}, "SiO₂": {"is": "amorphous SiO₂ with 4.1 OH per nm²", "note": "This is one patch of 1.5 nm² of one glass, whose sites differ from each other and from other patches'. It has strained small rings, and hollows about 5 Å deep.", "slab's_band_edges_from_the_vacuum_eV": {"r²SCAN+rVV10": {"highest_filled": -8.15, "lowest_empty": -1.93}, "HSE06-D3(BJ)": {"highest_filled": -9.09, "lowest_empty": -1.75}}}}, "precursor_on_the_clean_surfaces": {"oxidised Co": {"cell": "1.40 nm², 120 atoms before the gas, 1×1 k-points and 540 eV", "whole_molecule": {"held_by": "no bond or hydrogen bond, going by distances", "shortest_distances_Å": {"its O to the face's Co": 2.94}, "bader_charge_of_the_bound_molecule_e": -0.06, "binding_energy_eV": {"r²SCAN+rVV10": -0.63, "rev-vdW-DF2": -0.37, "optB88-vdW": -0.61, "HSE06-D3(BJ)": -0.67, "spread": "0.30 eV (48%)"}, "vibrations": "calculated", "desorption": {"log10_prefactor_per_second_at_250_C": 16.7, "log10_rate_constant_per_second": {"r²SCAN+rVV10": [10.4, 11.6, 12.4], "rev-vdW-DF2": ["at once", "at once", "at once"], "optB88-vdW": [10.7, 11.9, 12.7], "HSE06-D3(BJ)": [10.0, 11.3, 12.2]}}}, "fastest_reaction_by_r²SCAN+rVV10_at_250_C": {"equation": "Mo(CO)₆ → Mo(CO)₅* + CO", "sort": "loss of its CO to the gas", "lengths_at_its_top_Å": {"Mo–C, parting": 2.5, "Mo–O, forming": 2.7}, "barrier_eV": {"r²SCAN+rVV10": 0.86, "rev-vdW-DF2": 0.77, "optB88-vdW": 0.78, "HSE06-D3(BJ)": 1.42, "spread": "0.65 eV (76%)"}, "top_eV": {"r²SCAN+rVV10": 0.22, "rev-vdW-DF2": 0.39, "HSE06-D3(BJ)": 0.75}, "vibrations": "calculated", "log10_prefactor_per_second_at_250_C": 11.8}, "log10_rate_of_the_fastest_reaction_per_site_per_second": {"r²SCAN+rVV10": [-4.2, -3.6, -3.2], "rev-vdW-DF2": [-6.3, -5.3, -4.6], "optB88-vdW": [-3.7, -3.2], "HSE06-D3(BJ)": [-10.6, -8.7, -7.5]}}, "SiO₂": {"cell": "1.45 nm², 101 atoms before the gas, 1×1 k-points and 540 eV", "whole_molecule": {"held_by": "2 hydrogen bonds between its O and the face's H", "shortest_distances_Å": {"its O to the face's H": 1.9}, "bader_charge_of_the_bound_molecule_e": 0.0, "binding_energy_eV": {"r²SCAN+rVV10": -0.76, "rev-vdW-DF2": -0.64, "optB88-vdW": -0.95, "HSE06-D3(BJ)": -0.89, "ωB97M-V": -0.78, "spread": "0.31 eV (41%)"}, "vibrations": "calculated", "desorption": {"log10_prefactor_per_second_at_250_C": 17.6, "log10_rate_constant_per_second": {"r²SCAN+rVV10": [9.9, 11.4, 12.3], "rev-vdW-DF2": [11.3, 12.5, "at once"], "optB88-vdW": [7.5, 9.5, 10.8], "HSE06-D3(BJ)": [8.3, 10.1, 11.3], "ωB97M-V": [9.6, 11.1, 12.2], "spread": [3.8, 3.0, null]}}}, "fastest_reaction_by_r²SCAN+rVV10_at_250_C": {"equation": "Mo(CO)₆ → Mo(CO)₅* + CO", "sort": "loss of its CO to the gas", "lengths_at_its_top_Å": {"Mo–C, parting": 3.02, "Mo–O, forming": 2.88}, "barrier_eV": {"r²SCAN+rVV10": 1.13, "rev-vdW-DF2": 1.16, "optB88-vdW": 1.09, "HSE06-D3(BJ)": 1.14, "ωB97M-V": 0.99, "spread": "0.17 eV (15%)"}, "top_eV": {"r²SCAN+rVV10": 0.37, "rev-vdW-DF2": 0.52, "optB88-vdW": 0.14, "HSE06-D3(BJ)": 0.25, "ωB97M-V": 0.22, "spread": "0.38 eV (103%)"}, "vibrations": "calculated", "log10_prefactor_per_second_at_250_C": 13.3}, "log10_rate_of_the_fastest_reaction_per_site_per_second": {"r²SCAN+rVV10": [-5.7, -4.7, -4.0], "rev-vdW-DF2": [-7.4, -6.1, -5.2], "optB88-vdW": [-2.9, -2.5, -2.1], "HSE06-D3(BJ)": [-4.2, -3.5, -3.0], "ωB97M-V": [-3.8, -3.2, -2.7], "spread": [3.6, 3.1]}}}, "co_reactant_on_the_clean_surface": {"oxidised Co": {"cell": "1.40 nm², 120 atoms before the gas, 1×1 k-points and 540 eV", "whole_molecule": {"held_by": "no bond or hydrogen bond, going by distances", "shortest_distances_Å": {"its H to the face's Co": 2.86}, "bader_charge_of_the_bound_molecule_e": -0.01, "binding_energy_eV": {"r²SCAN+rVV10": -0.11, "rev-vdW-DF2": -0.05, "optB88-vdW": -0.08, "HSE06-D3(BJ)": -0.12, "spread": "0.07 eV (64%)"}, "vibrations": "calculated", "desorption": {"log10_rate_constant_per_second": {"r²SCAN+rVV10": [12.8, 12.9, 12.9], "rev-vdW-DF2": ["at once", "at once", "at once"], "optB88-vdW": ["at once", "at once", 13.1], "HSE06-D3(BJ)": [12.7, 12.8, 12.8]}}}, "fastest_reaction_by_r²SCAN+rVV10_at_250_C": {"equation": "OH* + H₂ → H* + H₂O (one of its paths)", "doubts": ["Some of these results are doubtful; see the notes after them."], "sort": "condensation of its H–H with the face's O–H group", "lengths_at_its_top_Å": {"H–O, forming": 1.74, "Co–H, forming": 1.81}, "barrier_eV": {"r²SCAN+rVV10": 0.41, "rev-vdW-DF2": 0.33, "optB88-vdW": 0.36, "HSE06-D3(BJ)": 0.44, "spread": "0.11 eV (27%)"}, "top_eV": {"r²SCAN+rVV10": 0.3, "rev-vdW-DF2": 0.28, "optB88-vdW": 0.28, "HSE06-D3(BJ)": 0.32, "spread": "0.04 eV (13%)"}, "reaction_energy_with_the_by_product_in_the_gas_eV": {"r²SCAN+rVV10": 0.99, "rev-vdW-DF2": 0.51, "optB88-vdW": 0.64, "HSE06-D3(BJ)": 0.97, "spread": "0.48 eV (48%)"}, "desorption_barrier_of_the_by_product_eV": {"r²SCAN+rVV10": 1.15, "rev-vdW-DF2": 0.73, "HSE06-D3(BJ)": 1.19}, "vibrations": "calculated and estimated", "notes_on_the_results": {"doubts": ["Its top has no imaginary vibration among the atoms that were moved, so it's very flat, or needs more of the face to move."]}}, "log10_rate_of_the_fastest_reaction_per_site_per_second": {"r²SCAN+rVV10": [-5.0, -2.7, -1.1], "rev-vdW-DF2": [-0.1, 0.9], "optB88-vdW": [-0.9, 0.5, 1.3], "HSE06-D3(BJ)": [-4.8, -2.5, -1.0]}, "other_reactions": [{"equation": "H₂ → H* + H*", "r²SCAN+rVV10": {"top_eV": 0.29, "reaction_energy_eV": -0.16}, "notes_on_the_results": {"doubts": ["At 250 °C its product mostly falls back."]}}, {"equation": "OH* + H₂ → H* + H₂O (one of its paths)", "doubts": ["Some of these results are doubtful; see the notes after them."], "r²SCAN+rVV10": {"top_eV": 0.2, "reaction_energy_with_the_by_product_in_the_gas_eV": 1.33, "the_same_with_the_product_settled_to_a_lower_form_which_the_rates_do_not_use_eV": 0.99}, "notes_on_the_results": {"doubts": ["Its rate has the by-product leave before the product takes its settled form. If the two go together, the reaction may last more readily than its rate says, by up to 3.2 decades in r²SCAN+rVV10 at 250 °C."]}}]}}, "co_reactant_on_what_the_precursor_leaves_at_250_C": {"oxidised Co": {"the_fragment": "It's the product of Mo(CO)₆ → Mo(CO)₅* + CO. The fragment is taken as given. By r²SCAN+rVV10 at 250 °C and 10 Pa it forms at 10^-3.6 s⁻¹ for each site. An atom that is called the face's may be the fragment's.", "cell": "1.40 nm², 131 atoms before the gas, 1×1 k-points and 540 eV", "doubts": ["Some of these results are doubtful; see the notes after them."], "whole_molecule": {"held_by": "no bond or hydrogen bond, going by distances", "shortest_distances_Å": {"its H to the face's Co": 2.86}, "bader_charge_of_the_bound_molecule_e": -0.01, "binding_energy_eV": {"r²SCAN+rVV10": -0.13, "rev-vdW-DF2": -0.08, "optB88-vdW": -0.11, "HSE06-D3(BJ)": -0.15, "spread": "0.07 eV (54%)"}, "vibrations": "calculated", "desorption": {"log10_prefactor_per_second_at_250_C": 13.1, "log10_rate_constant_per_second": {"r²SCAN+rVV10": [12.7, 12.8, 12.8], "rev-vdW-DF2": ["at once", "at once", "at once"], "optB88-vdW": [12.8, 12.9, 12.9], "HSE06-D3(BJ)": [12.4, 12.6, 12.7]}}}, "fastest_reaction_by_r²SCAN+rVV10_at_250_C": {"equation": "Mo(CO)₅* + H₂ → Mo(CO)₅(H₂), which leaves the face", "sort": "displacement of the whole fragment from the face", "lengths_at_its_top_Å": {"Mo–O, parting": 3.01, "Mo–H, forming": 2.46}, "desorption_barrier_of_the_by_product_eV": {"r²SCAN+rVV10": 0.62, "rev-vdW-DF2": 0.33, "optB88-vdW": 0.56, "HSE06-D3(BJ)": 0.6, "spread": "0.29 eV (47%)"}, "vibrations": "calculated", "log10_prefactor_per_second_at_250_C": 11.6}, "other_reactions": [{"equation": "Mo(CO)₅* + H₂ → Mo(CO)₄(H₂)* + CO", "doubts": ["Some of these results are doubtful; see the notes after them."], "notes_on_the_results": {"doubts": ["Another proposed path, which might be lower, came to nothing in DFT.", "A path with a saddle 0.61 eV lower was passed over, for its poorer product or its other stages."]}}], "notes_on_the_results": {"doubts": ["D3's coefficients for Mo switch near these structures, by a step of about 0.09 eV for each such atom, so HSE06-D3(BJ)'s values are less sure."]}}, "SiO₂": {"the_fragment": "It's the product of Mo(CO)₆ → Mo(CO)₅* + CO. The fragment is taken as given. By r²SCAN+rVV10 at 250 °C and 10 Pa it forms at 10^-4.7 s⁻¹ for each site. An atom that is called the face's may be the fragment's.", "cell": "1.45 nm², 112 atoms before the gas, 1×1 k-points and 540 eV", "doubts": ["Some of these results are doubtful; see the notes after them."], "whole_molecule": {"held_by": "no bond or hydrogen bond, going by distances", "shortest_distances_Å": {"its H to the face's Si": 3.43}, "bader_charge_of_the_bound_molecule_e": 0.0, "binding_energy_eV": {"r²SCAN+rVV10": -0.07, "rev-vdW-DF2": -0.12, "optB88-vdW": -0.1, "HSE06-D3(BJ)": -0.1, "ωB97M-V": -0.05, "spread": "0.07 eV"}, "vibrations": "calculated", "desorption": {"log10_prefactor_per_second_at_250_C": 11.3, "log10_rate_constant_per_second": {"r²SCAN+rVV10": [11.5, 11.5, 11.5], "rev-vdW-DF2": [10.9, 11.0, 11.0], "optB88-vdW": [11.2, 11.2, 11.2], "HSE06-D3(BJ)": [11.1, 11.2, 11.2], "ωB97M-V": [11.7, 11.7, 11.6], "spread": [0.8, 0.7, 0.6]}}}, "fastest_reaction_by_r²SCAN+rVV10_at_250_C": {"equation": "Mo(CO)₅* + H₂ → Mo(CO)₅(H₂), which leaves the face", "sort": "displacement of the whole fragment from the face", "lengths_at_its_top_Å": {"Mo–O, parting": 3.05, "Mo–H, forming": 2.65}, "desorption_barrier_of_the_by_product_eV": {"r²SCAN+rVV10": 0.82, "rev-vdW-DF2": 0.72, "optB88-vdW": 0.97, "HSE06-D3(BJ)": 0.97}, "vibrations": "calculated", "log10_prefactor_per_second_at_250_C": 10.7}, "other_reactions": [{"equation": "Mo(CO)₅* + H₂ → Mo(CO)₄(H₂)* + CO", "doubts": ["Some of these results are doubtful; see the notes after them."], "notes_on_the_results": {"doubts": ["Its saddle is DFT's version of a proposed path's top, and wasn't joined to the reactants and the product, so a higher one may lie on the way."]}}], "notes_on_the_results": {"doubts": ["D3's coefficients for Mo switch near these structures, by a step of about 0.08 eV for each such atom, so HSE06-D3(BJ)'s values are less sure."]}}}, "comparison": {"about": "These are calculated steps on ideal slabs, and no forecast of whether or where a film grows, even where the methods agree. A rule that we built on such steps called 22 of 50 published cases of selective deposition rightly (44%), where always saying “no selectivity” gets 25. What follows comes from the same states as the rates above. The precursor's uptake is how often an empty site gains it for at least a second. Where the bound molecule stays that long, every collision is assumed to count, less any that a calculated saddle before that state turns back. Otherwise it's the collisions times the chance of its likeliest reaction that leaves its central atom there. It has a range where a product can fall back or carry that atom off, or where the whole molecule, if it ignored its neighbours, would fill most sites but leaves within a second, as the further step that uses that state up takes a second or no time. Where r²SCAN+rVV10 has a by-product leave within that second, its calculated exit is the further step, and gives no range.", "log10_of_the_precursor's_uptake_on_oxidised Co_over_that_on_SiO₂": {"r²SCAN+rVV10": [1.4, 1.0, 0.8], "rev-vdW-DF2": [1.2, 0.9, 0.6], "optB88-vdW": [-0.7, -0.7, -0.7], "HSE06-D3(BJ)": [-6.3, -5.2]}, "at_250_C": "By r²SCAN+rVV10, on oxidised Co the precursor is taken up by reacting (Mo(CO)₆ → Mo(CO)₅* + CO), at about 10^-4 s⁻¹. On SiO₂ the precursor is taken up by reacting (Mo(CO)₆ → Mo(CO)₅* + CO), at about 10^-5 s⁻¹. Its calculated uptake is at least tenfold faster on oxidised Co by r²SCAN+rVV10, but within tenfold on the two by rev-vdW-DF2 and optB88-vdW, but at least tenfold faster on SiO₂ by HSE06-D3(BJ). It's under 10^-4 s⁻¹ on both by rev-vdW-DF2."}, "run_times": {"about": "Measured hours of all the calculations that this pair draws on, most of which other records share. A card is a GPU.", "programs": ["dft", "dft", "PET-MAD-S 1.6.0", "PET-OMat-S 1.0.0", "simple-dftd3 1.7"], "r²SCAN+rVV10": {"core_hours": 1505.88, "card_hours": 2.28}, "rev-vdW-DF2": {"core_hours": 43.27}, "optB88-vdW": {"core_hours": 58.97}, "HSE06-D3(BJ)": {"core_hours": 132.42, "card_hours": 0.23}, "ωB97M-V": {"core_hours": 40.62, "card_hours": 0.08}, "searches, and other runs": {"core_hours": 170.64, "card_hours": 0.24}}}